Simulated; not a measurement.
{"title": "CF₂ inserting into the Si–O back bond of (*O)₃SiF, on amorphous SiO₂ with 4.1 OH per nm², at site 1", "sort": "insertion into a back bond", "process": "chemical etching, by neutral molecules or atoms in a vacuum, with no ions, light or solvent", "equation": "(*O)₃SiF + CF₂(g) → (*O)₂SiF–CF₂–*O", "notation": "A star marks an atom that is bound to the rest of the solid, a dot a dangling bond, and (g) one molecule or atom in the gas.", "surface": "amorphous SiO₂ with 4.1 OH per nm². On the reacting Si atom, F took the place of OH. The values are those of this slab's site 1 alone, and a glass's other sites can differ widely, even with the same formula.", "molecules": ["CF₂, difluorocarbene"], "series": [{"series": "An insertion into one of a surface atom's bonds (the etchant: CF₂; the atom's end groups: F; the atom's bonds to the solid: 3; the kind of bond: one to the solid)", "what_changes": "the surface and its site, and where an atom has unlike bonds the one that breaks", "here": "amorphous SiO₂ with 4.1 OH per nm²; site 1; (*O)₃SiF; bond to *O (a back bond)"}, {"series": "An insertion into one of a surface atom's bonds (the etchant: CF₂; the surface: amorphous SiO₂ with 4.1 OH per nm²; the site: 1; the atom's end groups at first: F; the kind of bond: one to the solid; the earlier steps' gas: HF)", "what_changes": "the number of earlier steps on that atom", "here": "0, (*O)₃SiF, bond to *O (a back bond)"}], "method": {"slab": "The slab was cut from a glass that the learned potential PET-MAD-S 1.6 quenched from the melt, and that r²SCAN+rVV10 relaxed to zero stress. Its lower part is held, and the cut bonds there are capped with H or OH. That potential chose which silanols to condense, and annealed the top, and r²SCAN+rVV10 then chose among several forms. For this record DFT relaxed all but the 34 held atoms of the slab's 100 (Si₂₉H₁₁O₅₉F), in a periodic cell of 12.05 by 12.04 Å at 91° (1.45 nm²) that is 25 Å high. The cell's sides and the held atoms' places were set beforehand, with our DFT code, another plane-wave PAW code.", "dft": "Plane-wave PAW DFT in VASP 6.6.1, with a cutoff of 500 eV, the Γ point alone, Gaussian smearing of 0.01 eV and a dipole correction. Each gas is one molecule in a box, at the same cutoff. The PAW datasets are VASP's C_GW_new, F_GW_new, H_GW, O_GW_new and Si, whose projectors are applied in real space on slabs. Structures were converged on r²SCAN+rVV10's own forces, to 0.03 eV/Å unless a doubt says otherwise, by our optimiser, in which a learned potential only chooses the next point. Each energy is then a single point from a fresh start, with its total moment held at a whole number. Where a closed shell on a slab had orbitals that polarise easily, or a narrow gap, a start with opposed moments was tried too, and a triplet if that won, if the gap was narrow or, in r²SCAN+rVV10, if one atom had filled and empty levels close together. A molecule with a small gap was tried at other total moments. Other methods began from r²SCAN+rVV10's moments, and on a slab kept an open shell's total. The lowest state is given, and that search can miss a lower one. The values in HSE06-D3(BJ), rev-vdW-DF2 and RPBE are such single points on r²SCAN+rVV10's structures, and not those methods' own minima or saddles. RPBE has no dispersion term, so can put a state that dispersion binds, as it does a large adsorbed molecule, far too high. Short launches in RPBE start each run, seed its spins, and print the charges of r²SCAN+rVV10's orbitals, which they then hold still. Their energies and forces, of which VASP can warn, aren't used. HSE06's exact exchange is on VASP's coarser grid (PRECFOCK = Fast), which by an estimate puts about 1% of such cases off by 0.02 to 0.05 eV, or over 10% of a small value.", "search": "Paths were searched with the potential PET-MAD (PET-MAD-S 1.6, learned from r²SCAN without spin), with D3(BJ) added. From 3 choices of reacting atoms it relaxed 166 poses with the bonds half made, tried to climb from 16 of them to saddles, and drove the bonds from 16 other starts, and found 16 paths, repeats included. 5 of the lowest paths were then tried in DFT. The record gives one that runs downhill from the gas if there is one, and otherwise the lowest, preferring those without side reactions. Each saddle has a negative curvature in DFT, and was followed down on both sides. A lower path, or another reaction altogether, may exist. Any barrier between the gas and the path's start wasn't searched for in DFT. Beside those counts, a second search from 30 new starts, with another learned potential, offered DFT no further path. The lowest product was also sought by a second search, from new starts. DFT also relaxed 3 adsorbed forms that an earlier search had met on this surface, for this step or another. That gave the adsorbed complex, in which the gas lies 5.6 Å from the nearest of the surface's reacting atoms.", "clusters": "A value “on a cluster” is the slab's in HSE06-D3(BJ), plus the named method's less HSE06-D3(BJ)'s on CH5F3O3Si2, which is cut from each structure around the reacting atoms, with H on its 5 cut bonds. A gas is its own cluster. Those runs are PySCF's, all-electron and scalar-relativistic (X2C), with density fitting and no counterpoise correction. The functionals are in x2c-TZVPPall with added diffuse functions, and the VV10 and rVV10 terms are evaluated on densities that were converged without them. CCSD(T) is on restricted Hartree–Fock orbitals in x2c-TZVPPall, with a frozen core, and without the empty natural orbitals that MP2 and HSE06 hardly fill. MP2 adds those orbitals and the step to x2c-QZVPPall with diffuse functions, without extrapolating. Whatever the cluster leaves out, such as most of a molecule's binding by dispersion, stays the hybrid's. As a test of the cut, the change from r²SCAN+rVV10 to HSE06-D3(BJ) in the barrier differs by 0.00 eV between cluster and slab, or 0% of that value. In six steps of deposition, ωB97M-V's values on a cluster lay a mean 0.07 eV (6%) from its values on the whole slab in our DFT code, mostly binding more, and 0.19 eV (25%) for one adsorption.", "zero_point_terms": "They are harmonic, from the vibrations of 9 atoms at and around the reacting bonds, with all the others held. DFT's are from central differences of 0.03 Å, which soften the turning of an X–H, so that a free H₂'s or HF's reads up to about 200i cm⁻¹. "}, "known_errors": ["Where 17 saddles from the same search were set against experiments, mostly for small molecules on silicon and metals, r²SCAN+rVV10's energy from the gas was off by 0.38 eV on average (70% of their mean size), and too low in 16. Against seven measured activation energies of eliminations from silanes, halodisilanes and germanes in the gas, r²SCAN+rVV10 with zero-point terms was off by 0.18 eV on average (8%), and missed our mark on the changes between like reactions (0.28 eV off, or about 100% of their mean size). On those molecules ωB97M-V (7%) and CCSD(T) (5%) met our marks. These checks, and any counts of repeated searches, are from calculations in our DFT code, another code. The quickest 26 of 28 steps that were searched afresh in both codes had the same sort of outcome, though in one a search found only a part of the path. Their r²SCAN+rVV10 barriers and other energies differed by a mean 0.018 eV (under 2%), and by at most 0.05 eV but for two reaction energies (0.13 and 0.28 eV), whose searches probably found different products. The other 2 weren't compared.", "In a random 44 steps with a whole barrier, a harder search from another seed moved that by a mean 0.04 eV (3%), and lowered no highest saddle by over 0.05 eV, but in two it found only a barrier 0.3 or 0.5 eV (5 or 48%) higher. Of eight with a partial or stray path, it lowered one by 1.05 eV (75% of those barriers' mean). Of 11 with no barrier, it gave a saddle in one. ", "Energies are electronic ones, extrapolated to no smearing, with no zero-point, thermal or entropy terms and no spin–orbit coupling. They hold for this slab and coverage, and the slab's size wasn't varied for this case."], "doubts": ["This is one patch of 1.5 nm² of one glass, whose sites differ from each other and from other patches'. It has strained small rings, and hollows about 5 Å deep.", "Some of these results are doubtful; see the notes after them."], "reacting_bonds": {"mechanism_searched": "The bond parts, and CF₂ bridges its two atoms.", "site_and_mechanism": "directly", "bonds_to_form": ["Si74–C101", "O77–C101"], "bonds_to_break": ["Si74–O77"]}, "outcome": "One saddle was found on the path.", "values": [{"quantity": "barrier", "definition": "The energy of the saddle less that of the adsorbed complex. The path itself starts 0.44 eV above the latter, and no barrier between those two was calculated.", "eV": {"r²SCAN+rVV10": 0.81, "CCSD(T) on a cluster": 1.24, "HSE06-D3(BJ)": 0.92, "rev-vdW-DF2": 0.81, "RPBE": 1.05, "ωB97M-V on a cluster": 1.11}, "agreement": "The slab's 3 methods with dispersion span 0.11 eV, or 14% of r²SCAN+rVV10's value.", "zero_point_term_to_add_eV": {"r²SCAN+rVV10": 0.03}}, {"quantity": "saddle's energy from the gas", "definition": "The energy of the saddle less that of the reactants apart. It's negative where the saddle lies below the gas's level.", "eV": {"r²SCAN+rVV10": 0.32, "CCSD(T) on a cluster": 0.78, "HSE06-D3(BJ)": 0.46, "rev-vdW-DF2": 0.36, "RPBE": 0.91, "ωB97M-V on a cluster": 0.66}, "agreement": "The slab's 3 methods with dispersion agree on the sign, and span 0.14 eV, or 44% of r²SCAN+rVV10's value. RPBE, without dispersion, has the same sign as r²SCAN+rVV10.", "zero_point_term_to_add_eV": {"r²SCAN+rVV10": 0.08}}, {"quantity": "reverse barrier", "definition": "The energy of the saddle less that of the path's end.", "eV": {"r²SCAN+rVV10": 0.78, "CCSD(T) on a cluster": 0.89, "HSE06-D3(BJ)": 0.9, "rev-vdW-DF2": 0.81, "RPBE": 0.88, "ωB97M-V on a cluster": 0.85}, "agreement": "The slab's 3 methods with dispersion span 0.12 eV, or 15% of r²SCAN+rVV10's value.", "zero_point_term_to_add_eV": {"r²SCAN+rVV10": -0.03}}, {"quantity": "adsorption energy", "definition": "The energy of the adsorbed complex less that of the reactants apart. It's negative where the gas binds, before it reacts. Only places near the reacting sites were searched.", "eV": {"r²SCAN+rVV10": -0.5, "CCSD(T) on a cluster": -0.46, "HSE06-D3(BJ)": -0.46, "rev-vdW-DF2": -0.46, "RPBE": -0.15, "ωB97M-V on a cluster": -0.46}, "agreement": "The slab's 3 methods with dispersion agree on the sign, and span 0.04 eV, or 8% of r²SCAN+rVV10's value. RPBE, without dispersion, has the same sign as r²SCAN+rVV10.", "zero_point_term_to_add_eV": {"r²SCAN+rVV10": 0.05}}, {"quantity": "reaction energy", "definition": "The energy of the path's end less that of the reactants apart. It's negative where the step releases energy. The product is the minimum in which this path ends, and may not be the lowest.", "eV": {"r²SCAN+rVV10": -0.47, "CCSD(T) on a cluster": -0.11, "HSE06-D3(BJ)": -0.44, "rev-vdW-DF2": -0.46, "RPBE": 0.03, "ωB97M-V on a cluster": -0.19}, "agreement": "The slab's 3 methods with dispersion agree on the sign, and span 0.03 eV, or 6% of r²SCAN+rVV10's value.", "zero_point_term_to_add_eV": {"r²SCAN+rVV10": 0.11}}, {"quantity": "reaction energy to the lowest product found", "definition": "The same equation's energy, to the lowest product of a separate search over sites and conformers, which a learned potential proposed and DFT relaxed. No path to that product was calculated. This case's series take this value. Its route or site: directly. In it Si74 is bonded to F100, O77, O63 and C101; O78 is bonded to C101 and Si71; C101 is bonded to F103, F102, O78 and Si74.", "eV": {"r²SCAN+rVV10": -1.63, "HSE06-D3(BJ)": -1.59, "rev-vdW-DF2": -1.54, "RPBE": -1.05}, "agreement": "The slab's 3 methods with dispersion agree on the sign, and span 0.09 eV, or 6% of r²SCAN+rVV10's value. RPBE, without dispersion, has the same sign as r²SCAN+rVV10."}], "rate_constants": {"about": "log₁₀ of rates in s⁻¹ over one saddle at one site, by harmonic transition-state theory. Each takes its method's energies, and r²SCAN+rVV10's quantum vibrations of the atoms that the zero-point terms cover, with those under 50 cm⁻¹ raised to that. The spread is that of the methods with dispersion. It isn't the whole error, since tunnelling, other paths, anharmonic motion and the other atoms' entropy are left out. None is given where a barrier is too low for the theory, or from a molecule that the method binds by under 3kT. They haven't been checked against measurements, and aren't rates of growth or etching.", "tables": [{"of": "From the gas over the saddle. It's for a free site and an ideal gas at 1 Torr, and holds while adsorbed molecules mostly desorb again. None is given where they would mostly fill the site.", "rates": [{"celsius": 25, "log10_per_second": {"r²SCAN+rVV10": -6.2, "CCSD(T) on a cluster": -14.0, "HSE06-D3(BJ)": -8.5, "rev-vdW-DF2": -6.8, "RPBE": -16.1, "ωB97M-V on a cluster": -11.9}, "spread_in_decades": 7.8}, {"celsius": 250, "log10_per_second": {"r²SCAN+rVV10": -3.3, "CCSD(T) on a cluster": -7.7, "HSE06-D3(BJ)": -4.6, "rev-vdW-DF2": -3.6, "RPBE": -8.9, "ωB97M-V on a cluster": -6.5}, "spread_in_decades": 4.4}, {"celsius": 600, "log10_per_second": {"r²SCAN+rVV10": -1.6, "CCSD(T) on a cluster": -4.2, "HSE06-D3(BJ)": -2.4, "rev-vdW-DF2": -1.8, "RPBE": -5.0, "ωB97M-V on a cluster": -3.5}, "spread_in_decades": 2.6}]}, {"of": "From the adsorbed complex over the saddle. The molecule can desorb instead, so this doesn't rank gases by how readily they react.", "rates": [{"celsius": 25, "log10_per_second": {"r²SCAN+rVV10": -2.8, "CCSD(T) on a cluster": -9.9, "HSE06-D3(BJ)": -4.6, "rev-vdW-DF2": -2.7, "RPBE": -6.8, "ωB97M-V on a cluster": -7.8}, "spread_in_decades": 7.2}, {"celsius": 250, "log10_per_second": {"r²SCAN+rVV10": 3.2, "CCSD(T) on a cluster": -0.9, "HSE06-D3(BJ)": 2.1, "rev-vdW-DF2": 3.2, "RPBE": null, "ωB97M-V on a cluster": 0.3}, "spread_in_decades": 4.1}, {"celsius": 600, "log10_per_second": {"r²SCAN+rVV10": 6.3, "CCSD(T) on a cluster": 3.9, "HSE06-D3(BJ)": 5.7, "rev-vdW-DF2": 6.3, "RPBE": null, "ωB97M-V on a cluster": 4.6}, "spread_in_decades": 2.4}]}, {"of": "Backwards from the path's end over the saddle.", "rates": [{"celsius": 25, "log10_per_second": {"r²SCAN+rVV10": -0.1, "CCSD(T) on a cluster": -1.9, "HSE06-D3(BJ)": -2.0, "rev-vdW-DF2": -0.6, "RPBE": -1.7, "ωB97M-V on a cluster": -1.2}, "spread_in_decades": 1.9}, {"celsius": 250, "log10_per_second": {"r²SCAN+rVV10": 5.5, "CCSD(T) on a cluster": 4.5, "HSE06-D3(BJ)": 4.4, "rev-vdW-DF2": 5.2, "RPBE": 4.6, "ωB97M-V on a cluster": 4.9}, "spread_in_decades": 1.1}, {"celsius": 600, "log10_per_second": {"r²SCAN+rVV10": 8.5, "CCSD(T) on a cluster": 7.9, "HSE06-D3(BJ)": 7.9, "rev-vdW-DF2": 8.3, "RPBE": 8.0, "ωB97M-V on a cluster": 8.1}, "spread_in_decades": 0.6}]}]}, "states": {"about": "All of these are r²SCAN+rVV10's, unless a key names another method. An atom's number is its place in the cell, and a bonded neighbour is any atom within about 1.3 times the sum of the covalent radii, which at a saddle can be a mere contact. Energies count from the surface before the step, with any arriving gas far away. An imaginary wavenumber is from DFT's curvature along a direction that the optimiser's model gave, so its size is roughly a lower limit. Stiff vibrations are the harmonic ones above 1300 cm⁻¹, of the atoms around the reacting bonds alone. A slab's gap and edges are those of the whole thin slab at its k-points, surface states and underside included, so they aren't the material's own. Where a molecule has no bound empty level, its LUMO is a state of its box. The dipole is the whole cell's, and is positive where its positive end is on top. Bader's charges are from VASP's smooth valence density, in basins that critic2 found, and in tests lay up to 0.23 e from those of our DFT code (about 6% of Si's, and 10% of H's). ", "in_order": [{"state": "the surface before the step", "is": "a minimum", "lengths_Å": {"Si74–O77": 1.6}, "bonded_neighbours_Å": {"Si74": "F100 1.58, O77 1.60, O78 1.61, O63 1.63", "O77": "Si74 1.60, Si69 1.61"}, "bader_charges_e": {"Si74": 3.26, "O77": -1.62}, "gap_eV": {"r²SCAN+rVV10": 6.22, "HSE06-D3(BJ)": 7.36}, "band_edges_from_the_vacuum_eV": {"r²SCAN+rVV10": {"highest_filled": -8.31, "lowest_empty": -2.08}, "HSE06-D3(BJ)": {"highest_filled": -9.27, "lowest_empty": -1.91}}, "dipole_e_Å": -0.64, "angles_deg": {"Si74–O77–Si69": 134}}, {"state": "the arriving gas", "is": "a molecule of CF₂", "bonded_neighbours_Å": {"C101": "F103 1.31, F102 1.31"}, "bader_charges_e": {"C101": 1.35}, "homo_lumo_gap_eV": {"r²SCAN+rVV10": 4.25, "HSE06-D3(BJ)": 5.7}}, {"state": "the adsorbed complex", "is": "a minimum off the path, the lowest that was found with the gas whole, which may lie at another site", "energy_eV": -0.5, "lengths_Å": {"C101–H93": 1.94, "C101–O98": 2.62}, "bonded_neighbours_Å": {"H93": "O92 0.99", "O98": "H99 0.97, Si79 1.62", "C101": "F102 1.29, F103 1.30"}, "bader_charges_e": {"H93": 0.69, "O98": -1.47, "C101": 1.38, "sum over the atoms from the gas": 0.03}, "gap_eV": {"r²SCAN+rVV10": 4.43, "HSE06-D3(BJ)": 5.86}, "dipole_e_Å": -0.62}, {"state": "the path's start", "is": "a minimum", "energy_eV": -0.05, "lengths_Å": {"Si74–C101": 2.1, "O77–C101": 2.54, "Si74–O77": 1.65}}, {"state": "the saddle", "is": "a saddle", "energy_eV": 0.32, "lengths_Å": {"Si74–C101": 1.93, "O77–C101": 1.9, "Si74–O77": 1.75}, "angles_deg": {"O77–Si74–C101": 62, "Si74–O77–C101": 63}, "stiff_vibrations_per_cm": [1360], "bonded_neighbours_Å": {"Si74": "O63 1.64, O78 1.66, O77 1.75, F100 1.66, C101 1.93", "O77": "Si69 1.64, Si74 1.75", "C101": "F102 1.28, F103 1.29, Si74 1.93"}, "bader_charges_e": {"Si74": 3.22, "O77": -1.47, "C101": 1.21, "sum over the atoms from the gas": -0.09}, "gap_eV": {"r²SCAN+rVV10": 4.44, "HSE06-D3(BJ)": 5.8}, "dipole_e_Å": -0.34}, {"state": "the path's end", "is": "a minimum", "energy_eV": -0.47, "lengths_Å": {"Si74–C101": 1.89, "O77–C101": 1.37, "Si74–O77": 2.56}, "bonded_neighbours_Å": {"Si74": "F100 1.58, O63 1.62, O78 1.65, C101 1.89", "O77": "C101 1.37, Si69 1.64", "C101": "F102 1.36, F103 1.37, O77 1.37, Si74 1.89"}, "bader_charges_e": {"Si74": 3.13, "O77": -1.4, "C101": 1.2, "sum over the atoms from the gas": -0.13}, "gap_eV": {"r²SCAN+rVV10": 6.28, "HSE06-D3(BJ)": 7.33}, "dipole_e_Å": -0.47}]}, "structures": {"about": "Positions in Å of the reacting groups and the atoms that hold them, with the vacuum along +z. The minima and saddles are r²SCAN+rVV10's. The slab is periodic in its plane, so two bonded atoms may be printed a cell apart.", "the path's start": "O63 7.20 2.73 13.47; Si69 6.15 -0.67 14.46; Si74 7.45 1.89 14.87; O77 6.25 0.80 15.15; O78 8.58 0.68 14.48; F100 8.46 2.52 16.00; C101 6.12 3.27 15.71; F102 5.22 3.90 15.07; F103 5.94 3.44 16.97", "the saddle": "O63 7.21 2.79 13.53; Si69 6.13 -0.74 14.37; Si74 7.68 1.89 14.82; O77 6.28 0.82 14.84; O78 8.72 0.61 14.73; F100 8.83 2.89 15.46; C101 6.41 2.09 16.25; F102 5.31 2.76 16.18; F103 6.44 1.43 17.36", "the path's end": "O63 7.32 2.89 13.49; Si69 6.03 -0.65 14.41; Si74 7.97 2.31 14.86; O77 5.83 0.89 14.92; O78 8.77 0.87 14.75; F100 9.06 3.25 15.49; C101 6.44 1.73 15.82; F102 5.54 2.69 16.16; F103 6.73 1.05 16.97"}, "notes_on_the_results": {"doubts": ["The path's start lies 0.44 eV above the adsorbed complex. No path up to it was converged, so a higher saddle may lie there."]}, "run_times": ["search for the step's paths with the learned potential PET-MAD and D3(BJ) (103 atoms): 4,196 s on 16 vCPUs (AMD EPYC).", "starts for a second search with the learned potential PET-MAD and D3(BJ) (103 atoms): 482 s on 8 vCPUs (AMD EPYC).", "searches for saddles and their ends with a learned potential, and not DFT (103 atoms): 83 s on one shared H100.", "search for the lowest product with the learned potential PET-MAD and D3(BJ) (103 atoms): 920 s on 16 vCPUs (AMD EPYC).", "first guesses at the step's saddles with the learned potential PET-MAD and D3(BJ) (103 atoms): 562 s on 16 vCPUs (AMD EPYC).", "relaxations with a learned potential, and not DFT (103 atoms): 45 s on one shared H100.", "checks of the proposed structures with the learned potential PET-MAD and D3(BJ) (103 atoms): 25 s on 8 vCPUs (AMD EPYC).", "single points of a molecule or a capped cluster in HSE06-D3(BJ), ωB97M-V, r²SCAN+rVV10, in a triple-zeta basis, in PySCF, 5 runs (3 to 14 atoms): 28 to 156 s each on 8 vCPUs (AMD EPYC).", "CCSD(T) of a molecule or a capped cluster in a triple-zeta basis, with MP2 in a quadruple-zeta one, in PySCF, 2 runs (3 to 11 atoms): 13 to 78 s each on 8 vCPUs (AMD EPYC).", "CCSD(T) of a molecule or a capped cluster in a triple-zeta basis, with MP2 in a quadruple-zeta one, in PySCF, 3 runs (14 atoms): 410 to 509 s each on 16 vCPUs (AMD EPYC, Intel Xeon)."]}